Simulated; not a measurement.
{"property": "adsorption energy", "adsorbate": "Mo(C6H6)2", "adsorbate_name": "bis(benzene)molybdenum", "adsorbate_formula": "C12H12Mo", "surface": "Ru(0001), with a full layer of H in fcc hollows", "series": ["Adsorption of compounds of Mo on Ru(0001), with a full layer of H in fcc hollows, changing the ligands", "Adsorption of Mo(C6H6)2 on Ru(0001), changing how the surface is ended"], "definition": "The energy of the slab with one adsorbate, less those of the relaxed clean slab and the free adsorbate, so that a negative one means binding. It has no zero-point, thermal or spin–orbit term.", "method": "Plane-wave PAW DFT, with a dipole correction and Gaussian smearing of 0.2 eV, extrapolated to none. r²SCAN+rVV10 relaxed the slabs at a cutoff of 570 eV with a shifted 2×2 mesh, and their energies are single points with a shifted 3×3 mesh. rev-vdW-DF2 and vdW-DF2 each relaxed the lowest structure and its references again, with no search of its own (so a looser form may be lower in it) and with the slab scaled to its own lattice, at 510 eV (570 for vdW-DF2). The free adsorbate is in a box, at Γ with 0.01 eV of smearing, relaxed from a conformer that the learned potential OrbMol chose. The DFT code's cutoffs are the middle of a smooth edge, and its single points have its search for lower electronic states. Its runs with the adsorbate are spin-polarised, with a free moment.", "slab": "The slab was cut from the bulk crystal, with 4 atomic layers. The lowest 2 are held at the bulk's places. Its cell has 64 Ru and 16 H, and one adsorbate on one side, which is 0.99 per nm².", "search": "The learned potential PET-MAD with D3 and another learned potential proposed poses from 240 starts and 48 further moves. DFT took a few steps in 14 trials, and went on to relax 4. The search was for the whole molecule, and didn't look for its reactions, whose products may lie much lower. A further search with PET-MAD, from 80 more starts, let the molecule's ligands slip on its metal, and DFT's trials include its best whole poses. Starts were put in contact, so a barrier may lie between the gas and a structure here.", "known_errors": "This sort of face wasn't checked against measurements. On others r²SCAN+rVV10 mostly bound small adsorbates too strongly, with mean errors of 23% for atoms, radicals and CO on bare metals, 31% for other molecules there and 41% on bare conducting compounds. Against the RPA on its own structures, on Cu, Ru, Mo and TiN, r²SCAN+rVV10 bound molecules more strongly by 0.42 eV on average (44%, in 38 cases), and atoms and radicals by 0.45 eV (12%, in 17). rev-vdW-DF2 did so by 21% and 13%. In 70 random cases, two searches that were at least as thorough as this one differed by over 0.05 eV in five (by up to 1.2 eV, or about 50%), and in a sixth only one of them found a minimum with the molecule whole. So a lower structure is missed in a few per cent or more. In 25 cases, 1.3 to 2 times the area moved the energy by 0.02 eV on average (1%), and 0.19 at most. On ten metallic faces two more held layers moved CO's and O's energies by 0.06 eV on average (2%), and by 0.13 at most.", "adsorption_energy_eV": {"r²SCAN+rVV10": -1.13, "rev-vdW-DF2": -0.98, "vdW-DF2": -0.99}, "agreement": "The 3 functionals agree on the sign. They span 0.15 eV, or 13% of r²SCAN+rVV10's value.", "log10_of_the_desorption_rate_per_s": {"about": "Only an estimate, which takes the binding energy for the barrier. Its prefactor of 1e16 per second is assumed, and could be off by two or three powers of ten. Each 0.1 eV of error in the energy is about another, and r²SCAN+rVV10 mostly binds too strongly, so the true rate is probably higher, and may lie outside the range. A reaction may come first.", "150 °C": {"r²SCAN+rVV10": 3, "range_over_the_functionals": [3, 4]}, "300 °C": {"r²SCAN+rVV10": 6, "range_over_the_functionals": [6, 7]}}, "in_r²SCAN+rVV10": {"geometry": {"about": "A bond here is a distance within 0.4 Å of the sum of two covalent radii, or 0.3 Å with H.", "binding": "No atom of it is within bonding distance of the surface, and it has no ordinary hydrogen bond.", "pair_that_comes_nearest_to_a_bond_ang": {"adsorbate H to surface Ru": 2.94}, "height_of_its_lowest_C_over_the_outermost_Ru_ang": 3.88, "largest_move_in_the_slab_but_for_H_ang": {"Ru": 0.01}, "shortest_distance_to_its_periodic_images_ang": 5.79}, "parts_of_the_energy_eV": {"straining_the_slab": 0.0, "straining_the_adsorbate": 0.01, "between_its_periodic_images_without_the_slab": -0.02, "joining_the_two_in_those_shapes": -1.12}, "rVV10's_term_within_the_whole_eV": -0.57, "bader_charges_e": {"net_on_the_adsorbate's_atoms": 0.42}, "dipole_of_the_free_adsorbate_debye": 0.0, "work_function_clean_and_covered_eV": [5.08, 2.9], "d_band_centre_of_the_clean_site_from_the_fermi_level_eV": {"Ru": -1.82}, "moments_muB": {"free_adsorbate": 0.0, "clean_slab": 0.0, "slab_with_the_adsorbate": 0.48, "of_which_on_the_adsorbate_by_hirshfeld": 0.46}, "other_relaxed_structures": [{"binding": "No atom of it is within bonding distance of the surface, and it has no ordinary hydrogen bond.", "spin": "Unlike the main structure, this one was calculated without spin, and wasn't tested for a magnetic state.", "energy_from_the_same_zero_eV": -1.05}], "structure": {"about": "In Å, from the slab's nearest atom, with z along the outward normal.", "cell_ang": [[10.788, 0.0, 0.0], [-5.394, 9.343, 0.0], [0.0, 0.0, 28.0]], "adsorbate": ["Mo 0.04 -2.07 4.11", "C 0.75 -3.86 5.32", "C 1.45 -3.86 4.09", "C 0.73 -3.86 2.87", "C -0.69 -3.85 2.88", "C -1.39 -3.85 4.11", "C -0.67 -3.86 5.33", "H 1.30 -3.84 6.25", "H 2.53 -3.84 4.07", "H 1.25 -3.83 1.92", "H -1.23 -3.82 1.94", "H -2.47 -3.83 4.12", "H -1.20 -3.83 6.28", "C -1.38 -0.29 4.13", "C -0.65 -0.30 5.35", "C 0.77 -0.30 5.33", "C 1.46 -0.29 4.09", "C 0.73 -0.28 2.88", "C -0.68 -0.28 2.90", "H -2.46 -0.31 4.14", "H -1.18 -0.32 6.30", "H 1.32 -0.33 6.26", "H 2.54 -0.32 4.07", "H 1.25 -0.31 1.93", "H -1.24 -0.30 1.96"], "nearest_atoms_of_the_slab": ["H 0.00 0.00 0.00", "H 2.70 0.00 0.03", "H 1.35 -2.33 0.03", "H -1.35 -2.33 0.03", "H 0.00 -4.68 0.01", "H -2.70 0.00 0.03", "H 2.70 -4.67 0.03", "H -2.70 -4.67 0.03", "Ru 1.35 -3.89 -1.01", "Ru -1.35 -3.89 -1.01", "Ru 1.35 0.78 -1.01", "Ru -1.35 0.78 -1.01", "H 1.35 2.33 0.03", "H -1.35 2.33 0.03", "Ru 0.00 -1.56 -1.01", "Ru 2.70 -1.56 -1.01", "Ru -2.70 -1.56 -1.01", "H 4.04 -2.34 0.03", "H 1.35 -7.01 0.03", "H -4.04 -2.34 0.03", "H -1.35 -7.01 0.03"]}}, "as_the_other_functionals_relaxed_it": {"rev-vdW-DF2": {"lattice_longer_by_percent": 0.5, "distance_from_its_H_to_Ru_ang": 3.0}, "vdW-DF2": {"lattice_longer_by_percent": 3.6, "distance_from_its_H_to_Ru_ang": 3.14}}, "orbital_levels_from_the_vacuum_eV": {"about": "An empty level within 1.2 eV of the vacuum is left out.", "r²SCAN+rVV10": {"free_adsorbate": {"highest_filled": -3.15, "lowest_empty": -1.27}}}, "runs_below": "They are those on the slab with its adsorbate, and any that ran out of memory. The references' had like inputs, and are left out with their warnings. The first steps were stopped after six on purpose, which the DFT code can call a failure.", "run_times": ["relaxations with a learned potential, and not DFT (105 atoms): 40 s on one shared H100.", "search for poses with the learned potential PET-MAD-S 1.6.0 and D3, 2 runs (105 atoms): 1,201 to 2,223 s each on 16 vCPUs (AMD EPYC).", "r²SCAN+rVV10 first steps from several poses in the DFT code, 4 runs (105 atoms): 648 to 1,035 s each on 8 vCPUs (AMD EPYC, Intel Xeon).", "r²SCAN+rVV10 relaxation, 2 runs (105 atoms): 80 to 636 s each on 8 vCPUs (AMD EPYC, Intel Xeon).", "r²SCAN+rVV10 single point (105 atoms): 1,537 s on 16 vCPUs (AMD EPYC).", "run in the DFT code that needed more memory: 2,545 s on 16 vCPUs (Intel Xeon).", "r²SCAN+rVV10 single point (105 atoms): 659 s on 32 vCPUs (Intel Xeon).", "r²SCAN+rVV10 single point, 3 runs (105 atoms): 377 to 1,016 s each on 8 vCPUs (AMD EPYC, Intel Xeon).", "rev-vdW-DF2 relaxation (105 atoms): 402 s on 8 vCPUs (Intel Xeon).", "rev-vdW-DF2 single point (105 atoms): 275 s on 16 vCPUs (AMD EPYC).", "run in the DFT code that needed more memory: 369 s on 8 vCPUs (AMD EPYC).", "vdW-DF2 relaxation (105 atoms): 1,000 s on 16 vCPUs (Intel Xeon).", "vdW-DF2 single point (105 atoms): 467 s on 16 vCPUs (Intel Xeon)."]}